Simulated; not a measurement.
{"subject": "Segregation of B to the coincidence interface of Mo(110) with O-terminated α-quartz SiO2(0001)", "series": ["Guests at the coincidence interface of Mo(110) with O-terminated α-quartz SiO2(0001), in which the guest changes", "B at the interfaces of Mo (bcc), in which the other material or the faces that meet changes"], "method": "Plane-wave PAW r²SCAN, at a cutoff of 540 eV, with no spin–orbit coupling, zero-point energy or entropy. The periodic cell has 203 sites and one guest for every 1.19 nm² of the interface, 9.5 Å from its images. Its size is fixed, and its second interface, whose atoms are held, is 12.6 Å away across the Mo. The learned potential PET-MAD proposed forms at the interface from 114 starts. r²SCAN relaxed 6 of those forms, mostly the likeliest to be lowest. The perfect crystal, in a cell of 128 sites, was searched likewise. The starts had the guest both on sites and in holes, and an atom that it replaces goes to the perfect crystal. A guest beside a vacancy wasn't tried, and a large one may lie lower there. Nor was it tried on the sites of the SiO2 or inside that, where it may lie lower. Relaxations ran to 0.015 eV/Å, looser than the program's default, on 3 k-points with a Gaussian smearing of 0.25 eV. Each energy is a single point on 20 k-points, at a smearing of 0.15 eV, with a search for lower electronic states, extrapolated to no smearing. In those the program solves a few k-points and interpolates to the rest, which isn't its default, and the search's trials take a coarser mesh. The other cells' meshes are about as dense. The other methods are such single points on r²SCAN's lowest structures, scaled to their own volume of Mo: PBEsol (510 eV, lengths × 0.9932) and RPBE (510 eV, lengths × 1.008). Neighbours are an element's atoms up to 1.25 times as far as its nearest. A segregation energy is a form's energy less that of the guest's lowest form in the perfect crystal, so a negative one means that the interface binds it. Whether the guest would dissolve or precipitate isn't tested.", "known_errors": "In our tests on 6 cases at interfaces, twice the area moved the lowest segregation energy by 0.04 eV on average (8% of the mean size, and at most 0.11 eV), and the change in the work of separation by 0.07 eV on average (8% of the mean size, and at most 0.18 eV). Harder searches on other potentials found a form over 0.05 eV lower, in the bulk or at the interface, in none of 20 random cases, and on the faces in 4 of 20. None of those tests had a compound wire or SiO2. ", "lab_check": "Too few measurements could be compared to pass or fail our segregation energies at interfaces. Against the only one, a loosely measured enthalpy at Al's interface with Al₂O₃, r²SCAN bound the guest too weakly, by 57% of the measured size.", "clean_interface": {"method": "r²SCAN", "surface_cells_of_wire_and_partner": [17, 6], "angle_between_their_shortest_lattice_vectors_deg": 4.7, "wire_strain_percent": 0, "partner_principal_strains_percent": [-0.9, -4.3], "wire_thickness_A": 12.6, "partner_thickness_A": 11.2, "wire_atoms_in_a_full_layer": 17, "wire_atoms_added_at_the_interface": -1, "wires_outer_layers": [{"atoms": 16, "spacing_from_the_partners_first_layer_A": 1.59}], "pairs_across_the_interface": {"Mo-O": {"shortest_A": 2.06, "within_2.64_A": {"pairs_per_nm2": 23.5, "mean_A": 2.2}}, "Mo-Si": {"shortest_A": 2.78, "within_3.18_A": {"pairs_per_nm2": 8.4, "mean_A": 3.01}}}, "parted_face": "The faces keep the interface's own arrangement or number of atoms, so they aren't both perfect.", "work_of_adhesion_against_a_perfect_face_J_m2": 6.02, "work_of_parting_one_layer_within_the_wire_J_m2": 5.9, "bonds_that_the_partners_bare_face_formed_A": {"O-O": [1.44, 1.45, 1.61, 1.62]}, "partner": "Every layer of it has distorted, by 0.21 to 0.85 Å.", "found_by": "learned potentials' searches over translations and the number of the wire's atoms, with the lowest forms relaxed in r²SCAN. The orientation and termination were chosen, and the interface was kept sharp."}, "in_the_perfect_crystal": [{"form": "interstitial", "r²SCAN": {"nearest_site_of_the_clean_cell_A": 1.58, "guest_to_neighbours_A": {"Mo": [1.98, 1.98, 2.2, 2.2, 2.21, 2.21]}, "guest_Voronoi_volume_A3": 9.6, "largest_move_of_the_host_A": 0.41, "guest_Bader_charge_e": -1.09}}, {"form": "in place of Mo", "r²SCAN": {"site_without_the_guest": {"neighbours": "14 Mo at a mean 2.91 Å", "Voronoi_volume_A3": 15.6}, "guest_off_that_site_A": 0.5, "guest_to_neighbours_A": {"Mo": [2.45, 2.45, 2.45, 2.46, 2.62, 3.02, 3.02, 3.03, 3.03]}, "guest_Voronoi_volume_A3": 14.9, "largest_move_of_the_host_A": 0.05, "guest_Bader_charge_e": -0.77, "above_the_lowest_eV": 0.35}}], "at_the_interface": [{"form": "interstitial, 1.4 Å from the plane", "such_places_per_nm2": 0.84, "r²SCAN": {"nearest_site_of_the_clean_cell_A": 2.18, "guest_to_neighbours_A": {"Mo": [2.16, 2.2, 2.24, 2.26, 2.35]}, "guest_Voronoi_volume_A3": 14.8, "largest_move_of_the_host_A": 0.25, "guest_Bader_charge_e": -0.83, "segregation_energy_eV": -1.91}}, {"form": "interstitial, 1.4 Å from the plane", "such_places_per_nm2": 0.84, "r²SCAN": {"nearest_site_of_the_clean_cell_A": 2.19, "guest_to_neighbours_A": {"Mo": [2.18, 2.22, 2.24, 2.26, 2.34]}, "guest_Voronoi_volume_A3": 14.8, "largest_move_of_the_host_A": 0.26, "guest_Bader_charge_e": -0.83, "segregation_energy_eV": -1.88}}, {"form": "in place of Mo, 1.6 Å from the plane (the tightest site)", "such_places_per_nm2": 0.84, "r²SCAN": {"site_without_the_guest": {"neighbours": "3 O at a mean 2.34 Å, 7 Mo at a mean 2.78 Å and 1 Si at a mean 2.90 Å", "Voronoi_volume_A3": 14.2}, "guest_off_that_site_A": 0.96, "guest_to_neighbours_A": {"Mo": [2.16, 2.2, 2.2, 2.2, 2.32]}, "guest_Voronoi_volume_A3": 13.3, "largest_move_of_the_host_A": 0.68, "guest_Bader_charge_e": -0.84, "segregation_energy_eV": -1.81}}, {"form": "in place of Mo, 1.5 Å from the plane", "such_places_per_nm2": 0.84, "r²SCAN": {"site_without_the_guest": {"neighbours": "3 O at a mean 2.34 Å, 7 Mo at a mean 2.79 Å and 1 Si at a mean 2.95 Å", "Voronoi_volume_A3": 14.3}, "guest_off_that_site_A": 0.99, "guest_to_neighbours_A": {"Mo": [2.14, 2.18, 2.22, 2.25, 2.29]}, "guest_Voronoi_volume_A3": 13.5, "largest_move_of_the_host_A": 0.25, "guest_Bader_charge_e": -0.85, "segregation_energy_eV": -1.52}}, {"form": "interstitial, 1.6 Å from the plane", "such_places_per_nm2": 0.84, "r²SCAN": {"nearest_site_of_the_clean_cell_A": 1.39, "guest_to_neighbours_A": {"Mo": [2.02, 2.07, 2.19, 2.22, 2.25, 2.27]}, "guest_Voronoi_volume_A3": 10.2, "largest_move_of_the_host_A": 0.65, "guest_Bader_charge_e": -1.13, "segregation_energy_eV": -1.31}}], "lowest_form": {"segregation_energy_eV": {"r²SCAN": -1.91, "PBEsol": -1.94, "RPBE": -1.64}, "agreement": "The methods agree on the sign. In r²SCAN, PBEsol and RPBE the interface binds the guest. They span 0.30 eV, or 15% of the largest."}, "cohesion": {"method": "The cell is parted between its two materials by 13 Å of vacuum, with a dipole correction, and relaxed. The change in the work of separation is the guest's energy on the faces less that in its lowest form at the interface (Rice and Wang's measure), so a positive one strengthens it and a negative one embrittles it. This is ideal brittle parting, with no plasticity, and it matters only as far as the guest gathers there. r²SCAN relaxed 7 of the potential's forms on the faces. The two materials stay joined at the cell's second interface.", "lab_check": "This sort missed its lab check, of the sign of a guest's effect on adhesion. With the guest in the lowest form that counted on either face, r²SCAN (in some cases r²SCAN+rVV10) had the right sign in 12 of 13 cases where it lowers a measured adhesion, and in 6 of 11 where it raises one (3 of 11 before we found values on oxides' faces unsound, and stopped counting them). With the guest kept on the wire's face those were 9 of 13 and 9 of 11. Most of the measurements are loose, and a bare face can be far more reactive than a real one.", "doubts": ["The bare oxygen-rich face is far more reactive than a real one, and the lowest way of pairing its oxygens wasn't searched for.", "Some of these results are doubtful; see the notes after them."], "with_the_guest_on_the_face_of_the_wire": {"form": "added, 0.5 Å beneath the outermost plane of the face of Mo, though open to the vacuum", "r²SCAN": {"guest_to_neighbours_A": {"Mo": [2.31, 2.32, 2.34, 2.35, 2.42]}, "largest_move_of_the_host_A": 0.14, "guest_Bader_charge_e": -0.87, "change_in_work_function_eV": 0.03, "segregation_energy_eV": -2.69}, "change_in_work_of_separation_eV_per_guest": {"r²SCAN": -0.78, "PBEsol": -0.76, "RPBE": -0.73}, "at_this_coverage": {"r²SCAN": {"J_m2": -0.1, "percent_of_the_clean_work": -1.7}}, "agreement": "The methods agree on the sign. In r²SCAN, PBEsol and RPBE it lowers the work of this parting, which may not be the easiest. They span 0.05 eV, or 6% of the largest."}, "with_the_guest_on_the_face_of_the_other_material": "No value is given. That parting may be the easier one.", "notes_on_the_results": {"doubts": ["In r²SCAN, PBEsol and RPBE, on the faces, the cell without the guest is magnetic, and the guest can change its moments.", "The clean Mo parts more easily within itself, so this isn't where the joint would break, and its own atoms may also gain by staying on the other face.", "So its faces are metastable, and the value of a guest that disturbs them is unsure by up to about 4.3 eV."]}}, "structure": {"about": "The lowest form at the interface, relaxed in r²SCAN, in Å, from the guest outwards. The interface is normal to z.", "cell": [[-5.457, 7.718, 0.0], [-11.824, -5.145, 0.0], [0.071, -0.825, 23.797]], "atoms": "B 0.00 0.00 0.00; Mo 0.39 -2.04 0.60; Mo 0.33 1.62 -1.45; Mo 2.08 0.37 0.74; Mo -1.44 -0.93 -1.48; Mo 1.34 -0.97 -1.66; O 1.80 -1.31 2.15; Mo 1.08 2.87 0.79; Mo -2.20 -2.20 0.73; Mo -2.40 1.62 -1.52; O -0.52 -2.20 2.42; O 1.71 1.51 2.45; Mo -1.53 2.99 0.62; Mo -3.46 0.30 0.77; Mo 3.03 1.63 -1.53; O -2.86 -0.88 2.38; Mo -0.56 0.33 -3.78; O -0.54 2.95 2.45; Mo -0.55 -3.52 -1.55; Mo 3.10 -2.29 0.71; Si 0.77 -1.90 3.35; O -2.77 1.91 2.07; O -1.05 0.72 3.81; Si -1.65 2.11 3.29; Mo 3.98 -0.95 -1.49; Mo 2.18 0.33 -3.77; Mo 0.35 -2.24 -3.79; Mo 2.15 -3.53 -1.53; Mo -0.56 4.19 -1.58; Mo -4.15 -0.99 -1.55; O 0.43 -1.09 4.70; Mo 4.83 0.49 0.65; Mo -1.48 -4.65 0.50; Si 2.60 2.58 3.29; Mo 1.27 2.91 -3.78; Mo 4.02 2.82 0.53; Mo 2.18 4.18 -1.54; Mo -1.46 2.89 -3.77; Mo -2.37 -2.25 -3.77; Mo -3.28 0.32 -3.76; Mo -3.29 -3.53 -1.54; Mo -4.23 2.84 0.66; O 2.98 3.66 2.12; Si -0.57 0.08 5.21; O 1.60 -3.16 3.88; Si -3.59 -2.05 3.25; O -0.27 -4.90 2.22; Mo 3.09 -2.26 -3.79; O -3.98 -3.09 2.03; O 4.64 -1.99 2.18; Mo -5.10 1.62 -1.51; Mo -5.13 -2.23 0.50; O -2.56 -2.78 4.25; O 1.73 3.26 4.46; O -2.28 2.74 4.63; O 3.90 1.93 4.01; Mo -5.90 0.15 0.60; Mo 4.90 0.32 -3.78; Mo 1.28 -0.97 -5.99; Mo 0.36 1.60 -5.98; Mo 4.00 2.89 -3.78; Mo 5.83 1.58 -1.54; Mo -1.47 -0.96 -6.00; O 4.40 -0.60 4.39; O 0.24 1.10 6.16; Mo -1.46 -4.82 -3.76; Mo 5.83 -2.37 0.48; Mo -4.19 2.89 -3.75; O -1.82 -0.43 6.09; Si 5.46 -1.10 3.27; Mo 3.09 5.64 0.81; O 6.06 0.13 2.38; O -4.85 -1.58 4.12; Mo -2.37 1.62 -5.98; Si 4.12 0.80 5.15; O -5.22 0.99 4.04; O 2.80 0.66 6.04; Mo -5.10 -2.24 -3.77; Si 2.15 -3.88 5.21; Mo 3.08 1.63 -6.00; Mo 6.73 -0.97 -1.51; Mo -0.55 -3.55 -5.98; Si -2.52 -4.14 5.12; O -1.98 -5.35 4.22; Si 1.39 4.66 5.18; Mo -6.02 0.33 -3.77; Mo -6.95 -0.95 -1.55; Mo 5.81 -2.25 -3.76; Si 1.58 0.96 7.04; Mo 4.01 -0.96 -6.00; Mo 2.18 -3.53 -6.00; Si -5.31 -0.31 5.00; Mo 3.09 5.48 -3.77; Mo -0.54 4.19 -6.00; Si -6.38 1.71 3.20; Mo -4.20 -0.96 -5.98; Mo -4.19 -4.83 -3.77; O 0.05 4.45 6.02; O -7.12 0.60 2.26; O 2.95 -2.92 6.25; O 0.89 -4.51 5.99; Mo 7.58 0.15 0.81; O -1.61 -3.83 6.40; Mo 2.16 4.19 -6.01; O -4.39 -0.03 6.28; Mo -3.29 -3.53 -5.99; Si -3.01 0.06 7.08; O 6.62 -1.93 4.03; O 0.35 -2.50 7.59; Mo -5.11 1.60 -5.99; Si -0.16 -3.93 7.08; Mo -7.85 1.63 -1.49; O 5.35 1.15 6.11; Mo -0.57 0.33 -8.20; O 1.49 -0.25 8.09; O -4.00 -4.57 5.59; O -2.82 1.57 7.62; O 2.57 5.07 6.20; O 1.81 2.32 7.89; Mo 5.82 1.60 -6.00; Mo 2.18 0.30 -8.23; Mo 0.32 -2.24 -8.25; O -6.81 -0.55 5.52; Mo -2.35 -2.25 -8.17; Mo 1.24 2.92 -8.21; Mo 4.90 4.19 -6.00; Mo -1.42 2.89 -8.23; Si 4.33 -3.03 7.08; Mo -3.26 0.32 -8.23; O -1.16 3.47 8.14; Si 0.95 -1.59 8.77; O -3.14 -0.89 8.37; Mo 6.74 -0.97 -6.02; Mo 3.11 -2.26 -8.26; Si 4.04 4.79 6.79; O -4.61 -2.88 7.51; O 4.58 -1.65 7.90; Si -2.00 2.28 8.82; O 4.12 3.45 7.69; Mo 4.89 0.36 -8.21; Mo 4.01 2.87 -8.21; O -1.06 1.17 9.50; Si 6.79 0.90 6.77; Mo -4.17 2.90 -8.19; Mo -1.48 -4.81 -8.24; Si 3.13 2.71 8.75; O -0.26 -4.88 8.37; O -0.23 -1.28 9.81; Si -3.99 -2.19 8.81; Mo -5.12 -2.24 -8.25; Mo -7.84 1.61 -6.01; O 2.17 -2.28 9.58; O 3.72 1.36 9.41; Mo -6.04 0.34 -8.25; Mo 5.78 -2.23 -8.31; O 6.81 -0.33 7.82; Mo 3.11 5.46 -8.30; Mo 1.15 -1.01 -10.31; O -2.92 -3.14 9.53; Mo 0.41 1.55 -10.44; Si -0.63 0.08 10.59; Si 5.84 -1.18 8.80; Mo -1.53 -0.94 -10.52; O -7.36 0.90 7.70; Mo -2.32 1.62 -10.37; O -2.95 2.90 9.97; Mo 2.98 1.58 -10.30; O 2.92 3.69 9.99; Mo -0.53 -3.62 -10.42; Mo 2.20 -3.61 -10.28; Mo -4.17 -0.88 -10.28; O -5.58 0.67 9.70; Si -6.61 1.63 8.94; Mo 7.65 0.31 -8.24; O -5.19 -1.86 9.84; Mo 2.15 4.01 -10.35; Mo -3.23 -3.42 -10.36; Mo 4.05 -0.92 -10.62; Mo -0.60 4.29 -10.59; O 0.62 0.69 11.40; O 5.50 -0.27 10.07; Si 2.48 -3.37 10.72; Si 4.38 0.68 10.71; Mo -5.11 1.69 -10.30; O -2.23 -5.57 10.02; O 6.51 -2.48 9.45; Si 1.81 4.58 10.72; O -1.77 -0.34 11.68; Si -2.77 -4.21 10.71; Si -5.56 -0.56 10.73; Mo 5.98 1.63 -10.46; O 3.44 -0.24 11.68; Mo 4.73 4.09 -10.56; O 0.98 3.59 11.72; Mo 6.63 -0.80 -10.35; O 1.32 -3.37 11.89; O -1.70 -3.63 11.86; O 3.88 -3.10 11.54; O -4.43 -0.37 11.88; O 5.07 1.75 11.73; O -4.10 -4.41 11.60; Mo -7.84 1.45 -10.59; O 2.45 5.67 11.76; O -6.94 -0.62 11.59"}, "run_times": ["relaxations with the learned potential PET-MAD, which propose the guest's sites, 3 runs (128 to 203 atoms): 59 to 2,359 s each on 16 vCPUs (AMD EPYC).", "r²SCAN relaxation, 3 runs (128 to 129 atoms): 162 to 400 s each on 8 vCPUs (AMD EPYC).", "r²SCAN single point, with a search for lower electronic states, in the DFT code, 7 runs (128 to 204 atoms): 36 to 219 s each on one H200.", "PBEsol stresses of the perfect crystal, for its lattice, in the DFT code (1 atoms): 5 s on 16 vCPUs (AMD EPYC).", "PBEsol single point, with a search for lower electronic states, in the DFT code (129 atoms): 448 s on 16 vCPUs (AMD EPYC).", "PBEsol single point, with a search for lower electronic states, in the DFT code, 5 runs (128 to 204 atoms): 36 to 130 s each on one H200.", "RPBE stresses of the perfect crystal, for its lattice, in the DFT code (1 atoms): 4 s on 16 vCPUs (AMD EPYC).", "RPBE single point, with a search for lower electronic states, in the DFT code (129 atoms): 363 s on 16 vCPUs (AMD EPYC).", "RPBE single point, with a search for lower electronic states, in the DFT code, 7 runs (128 to 204 atoms): 29 to 129 s each on one H200.", "r²SCAN relaxation, 19 runs (203 to 204 atoms): 14 to 167 s each on one H200.", "r²SCAN single point, with a search for lower electronic states, in the DFT code (203 atoms): 56 s on one H100.", "r²SCAN relaxation (203 atoms): 475 s on 16 vCPUs (AMD EPYC).", "r²SCAN single point, with a search for lower electronic states, in the DFT code, 5 runs (203 to 204 atoms): 1,466 to 1,748 s each on 16 vCPUs (AMD EPYC, Intel Xeon).", "PBEsol single point, with a search for lower electronic states, in the DFT code, 2 runs (203 atoms): 31 to 116 s each on one H100."]}